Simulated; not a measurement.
{"formula": "Na3VS4", "space_group": "P-42_1c", "property": "relaxed structure and formation energy", "method": {"name": "r²SCAN", "program": "dft", "known_error": "On compounds other than oxides and halides in our tests, it missed measured formation enthalpies by 0.06 eV per atom and volumes by 1.6% on average. Its competing phases and elements may have used any of our builds. Put on one zero, their energies agreed within 0.13 meV per atom in nine of ten, but about one magnetic run in fifty ended in another state."}, "notes": ["A learned potential took the relaxation's first steps, and DFT finished it. No distortion of lower symmetry was looked for, except any that an order of spins or orbitals brings, so the crystal may be unstable against one.", "The hull is built from a list of measured and predicted phases of these elements, in the same method. Most of those were relaxed by a learned potential and then loosely by DFT, which in a few left the potential's cell as it was.", "In our tests the cohesive energies of 22 transition metals missed by 0.4 eV per atom on average, and a compound carries its elements' errors in proportion.", "A label such as Na1 counts that element's sites, in the structure's order.", "The formation energy is relative to bcc Na, bcc V and orthorhombic S₈.", "The gap in r²SCAN is typically 20 to 30% too narrow, by our tests."], "caution": "Some of these results are doubtful; see the notes after them.", "values": {"formation_energy_eV_per_atom": -1.249, "energy_above_hull_meV_per_atom": 0, "cohesive_energy_eV_per_atom": 3.71, "band_gap_eV": 1.75, "gap_is_direct": false, "least_direct_gap_eV": 1.82, "density_g_per_cm3": 2.29, "volume_Å3_per_atom": 22.48, "magnetic_order": "none", "dimensions_of_bonding": 3, "is_polar": false, "nearest_neighbours_Å": {"V–S": 2.13, "Na–S": 2.82}, "neighbours": {"Na1": "6 S (2 at 2.84, 2 at 2.95 and 2 at 3.08 Å)", "Na2": "6 S (2 at 2.86, 2 at 2.93 and 2 at 3.19 Å) [NaS₆ octahedron, uneven bonds, angles 72 to 107°]", "Na3": "6 S at 2.82 to 2.90 Å [NaS₆ octahedron, angles 74 to 114°]", "Na4": "7 S at 2.96 to 3.27 Å", "V": "4 S (1 at 2.13, 1 at 2.15 and 2 at 2.16 Å) [VS₄ tetrahedron]", "S1, S3 and S4": "1 V at 2.13 to 2.16 Å and 5 Na at 2.82 to 3.27 Å", "S2": "1 V at 2.15 Å and 4 Na at 2.84 to 3.00 Å"}, "shortest_distances_of_other_pairs_Å": {"Na–Na": 3.31, "Na–V": 3.41}, "lowest_mixture_of_other_formulas": [{"formula": "Na2S2", "space_group": "P6_3/mmc", "share_of_atoms": 0.5, "formation_energy_eV_per_atom": -1.007, "structure_is_from": "the Materials Project"}, {"formula": "NaVS2", "space_group": "R-3m", "share_of_atoms": 0.5, "formation_energy_eV_per_atom": -1.327, "structure_is_from": "the Materials Project"}], "energy_above_that_mixture_meV_per_atom": -82}, "measured": ["Measured at 293 K: a = 13.502 Å and c = 7.950 Å (Klepp and Gabl, European Journal of Solid State and Inorganic Chemistry 34, 1143, 1997; COD 4030895). The relaxed volume is 0.7% smaller. In the measured cell, the relaxed fractional coordinates put every atom within 0.05 Å of its measured place.", "The measured optical gap is about 2.1 eV, at an unstated temperature, by diffuse reflectance, on a powder, taken here to be of the form with space group P-42_1c (Ghazanfari et al., Inorganic Chemistry, 2024).", "Measured: volume 22.65 Å³/atom (293 K, diffraction)."], "structure": {"cell": {"a": 13.464, "c": 7.938}, "sites": [["Na", "4c", 0, 0, 0.2087], ["Na", "4d", 0, 0.5, 0.0774], ["Na", "8e", 0.0447, 0.2551, 0.355], ["Na", "8e", 0.2002, 0.7529, 0.0662], ["V", "8e", 0.0113, 0.7382, 0.781], ["S", "8e", 0.0091, 0.1867, 0.0146], ["S", "8e", 0.0798, 0.8384, 0.6053], ["S", "8e", 0.1084, 0.6129, 0.8207], ["S", "8e", 0.1289, 0.3107, 0.6784]], "relaxed_in": "r²SCAN", "before_relaxation": {"source": "a measured one from the Crystallography Open Database", "space_group": "P-42_1c", "cell": {"a": 13.502, "c": 7.95}, "sites": [["Na", "4c", 0, 0, 0.2142], ["Na", "4d", 0, 0.5, 0.0736], ["Na", "8e", 0.0449, 0.2559, 0.3534], ["Na", "8e", 0.2003, 0.7538, 0.0634], ["V", "8e", 0.0111, 0.7385, 0.7796], ["S", "8e", 0.0094, 0.187, 0.0137], ["S", "8e", 0.0797, 0.8385, 0.6036], ["S", "8e", 0.1081, 0.6132, 0.8182], ["S", "8e", 0.1293, 0.3101, 0.6781]]}}, "notes_on_the_results": {"notes": ["Through its 6 to 7 S, each Na shares a face with 0 to 1 Na, edges with 6 to 8 Na and 1 to 3 V, and corners with 6 to 8 Na and 1 to 4 V. Through its 4 S, V shares edges with 6 Na, and corners with 7 Na.", "Learned potentials relaxed some other structures of this formula and put them higher, and DFT didn't calculate them, so one may still be lower. The nearest is in space group P-43m, and is estimated to lie about 55 meV per atom higher.", "The relaxed crystal is itself among the listed phases, one from the Materials Project, and the Materials Project or the COD lists a sample in its space group.", "No moments survive from a start with parallel spins.", "The band gap is indirect, from a point near k = (0, 0, 0.4) to Γ. The least direct gap lies at a point near k = (0, 0, 0.28). Here k is in the reciprocal axes of the conventional cell."]}, "run_times": {"relaxation_and_ground_state": ["The learned potential PET-OMat, first guess at the structure, which DFT may not use (64 atoms): 12 s on 4 vCPUs (AMD EPYC).", "r²SCAN single point, 2 runs (64 atoms): 19 s (8 k-points, spin-polarised) and 35 s (45 k-points) on 16 vCPUs.", "r²SCAN relaxation (64 atoms, 8 k-points, 5 steps): 19 s on 16 vCPUs (AMD EPYC).", "r²SCAN single point with band energies, 3 runs (64 atoms, 8 k-points): from 37 s (bands at 9 k-points) to 2.0 min (bands at 41 k-points) on 16 vCPUs (Intel Xeon), summing to 3.5 min.", "Together these used 77 vCPU-minutes."]}}